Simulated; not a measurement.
{"formula": "TbB4", "space_group": "P4/mbm", "property": "relaxed structure and ground state", "method": {"name": "r²SCAN+D4", "program": "our DFT code", "in_general": "The crystal is relaxed with density functional theory in our DFT code, a plane-wave PAW code, using r²SCAN+D4, with spin. That is r²SCAN, a meta-GGA functional, with the D4 correction for dispersion forces. DFT starts from a learned potential's guess (PET-MAD or PET-OMat) where that lies near the starting structure, and from the starting structure too where the guess goes far. A few collinear magnetic orders are tried wherever a moment survives, and the relaxation keeps the starting symmetry unless such an order lowers it. All this is at 0 K, for perfectly ordered crystals, without zero-point energy, spin–orbit coupling or a Hubbard U. D4 adds an attraction between pairs of atoms, whose strength goes by their elements, their numbers of neighbours and their estimated charges, and a term for triples. For many elements the pairs' strength can change abruptly with the number of neighbours, which put steps of up to 40 meV per atom in the energies of their measured crystals as we scaled the cells. Such steps turned up with Be, Na, Mg, K, Ca, Cr, Mn, Fe, Co, Ni, Rb, Sr, Tc, Ru, Pd, In, Sn, Cs, Ba, Eu, Re, Os, Tl and Pb, though seldom with some of them. Smaller ones, of up to about 7 meV per atom, also turned up with some of the other elements, most often Mo and W.", "caveats": ["Holding 4f in the core leaves false steps in formation energy. Beyond La's own error against measurement, our sesquioxides in plain r²SCAN are bound too weakly by 0.4 eV for each Pr, 0.25 for Nd and 0.1 for Sm, and too strongly by up to 0.1 for Tb to Er and 0.2 for Tm.", "The steps are smaller in alloys. The energy above competing phases mostly cancels these steps. A frozen 4f shell overstates the lanthanides' contraction. In our r²SCAN tests against measured cells, insulators' volumes were typically 2% too large with Pr or Nd and 1 to 2% too small with Dy to Tm, against 0.5% too large with Y, La or Lu.", "Our PAW files hold the 4f electrons of Tb in the core, as those of a trivalent ion, so its 4f moments and levels are left out unless a method treats that shell by name."]}, "notes": ["Tb is calculated as trivalent, with its 4f electrons held in the core, so their moment and levels are left out. Its PAW file is pslibrary's, regenerated by Quantum ESPRESSO 7.5's atomic code with an added f projector that was set by agreement with VASP.", "Holding 4f in the core leaves false steps in formation energy. Beyond La's own error against measurement, our sesquioxides in plain r²SCAN are bound too weakly by 0.4 eV for each Pr, 0.25 for Nd and 0.1 for Sm, and too strongly by up to 0.1 for Tb to Er and 0.2 for Tm. Gd's and Lu's, with 4f in the valence, are 0.15 and 0.2 too weak on that scale. The steps are smaller in alloys. The energy above competing phases mostly cancels these steps. A frozen 4f shell overstates the lanthanides' contraction. In our r²SCAN tests against measured cells, insulators' volumes were typically 2% too large with Pr or Nd and 1 to 2% too small with Dy to Tm, against 0.5% too large with Y, La or Lu."], "values": {"volume_Å3_per_atom": 10.08, "density_g_per_cm3": 6.66, "band_gap_eV": 0.0, "magnetic_order_without_4f_moments": "none"}, "structure": {"cell": {"a": 7.091, "c": 4.011}, "sites": [["Tb", "4g", 0.1822, 0.6822, 0], ["B", "4e", 0, 0, 0.2033], ["B", "4h", 0.4127, 0.9127, 0.5], ["B", "8j", 0.0387, 0.1757, 0.5]], "relaxed_in": "r²SCAN+D4", "starting_structure": "a measured one from the Crystallography Open Database", "before_relaxation": {"space_group": "P4/mbm", "cell": {"a": 7.12, "c": 4.031}, "sites": [["Tb", "4g", 0.183, 0.683, 0], ["B", "4e", 0, 0, 0.207], ["B", "4h", 0.418, 0.918, 0.5], ["B", "8j", 0.044, 0.176, 0.5]]}}, "measured": ["Measured at an unlisted temperature: a = 7.120 Å and c = 4.031 Å (Elf et al., Solid State Communications, 1981; COD 1511519). The relaxed volume is 1.3% smaller. In the measured cell, the relaxed fractional coordinates put every atom within 0.06 Å of its measured place."], "notes_on_the_results": {"notes": ["Relaxed TbB₄: space group P4/mbm, 20 atoms in the primitive cell, 10.08 Å³ per atom, 6.66 g/cm³", "Neighbours: Tb has 18 B at 2.72 to 3.06 Å and 5 Tb (1 at 3.65 and 4 at 3.67 Å). B1 has 5 B (1 at 1.63 and 4 at 1.74 Å) and 4 Tb at 2.72 Å. B2 has 3 B (2 at 1.72 and 1 at 1.75 Å) and 6 Tb (4 at 2.85 and 2 at 3.06 Å). B3 has 5 B (1 at 1.72, 2 at 1.74 and 2 at 1.80 Å) and 4 Tb (2 at 2.74 and 2 at 2.82 Å).", "Formation energy: −0.696 eV per atom, from hcp Tb (space group P6_3/mmc) and α-rhombohedral B (space group R-3m).", "Magnetism: no moments survive from a start with parallel spins. Tb's 4f moment is left out, since its 4f electrons are held in the core.", "Band gap (r²SCAN+D4): none, so it is a metal. Its electrons could fill whole bands, but these overlap the next by at least 0.86 eV. The density of states at the Fermi level, averaged over about 0.1 eV, is 0.09 per eV per atom."]}, "run_times": {"this_calculation": ["Our DFT code, r²SCAN+D4 single point, 3 runs (20 atoms): from 11 s (160 k-points, light settings) to 35 s (48 k-points, spin-polarised) on 4 vCPUs (Intel Xeon), summing to 64 s.", "Our DFT code, r²SCAN+D4 single point (20 atoms, 432 k-points): 22 s on 16 vCPUs (Intel Xeon).", "Our DFT code, r²SCAN+D4 relaxation (20 atoms, 180 k-points, 6 steps): 18 s on 16 vCPUs (Intel Xeon).", "Our DFT code, r²SCAN+D4 single point with band energies (20 atoms, 216 k-points, bands at 115 k-points): 30 s on 16 vCPUs (Intel Xeon).", "Together these used 23 vCPU-minutes."]}}